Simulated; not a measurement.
{"series": "addition to dangling bonds, as the site's atoms change (reaction: C₂H₂(g) → C₂H₂*; crystal: Si; face: (001)-2×1; cover of the other sites: none; site: neighbouring atoms of two dimers in one row)", "what_changes": "the site's atoms", "about": "These values are gathered from the members' own records, and the series may have further members that aren't given here. A pair of members is compared in the methods that have both. The methods disagree on it if two put it in opposite orders, each by more than any stated margin, and it's otherwise too close to tell if one is within that margin. Signs are counted likewise. A percentage is null where the mean size is within the margin. Agreement between methods doesn't show that they're right.", "quantities": [{"quantity": "the adsorption energy, in eV", "methods_and_checks": ["Plane-wave PAW DFT on slabs in the DFT code, with no zero-point terms. A learned potential proposed the structures, r²SCAN+rVV10 converged them, and any other method is a single point on those. This sort of step missed our check against measurements. Against the measured activation energy of acetylene's sticking on Si(001), with zero-point terms added and the lowest of our mechanisms, r²SCAN+rVV10 was 0.50 eV too low (311% of its size). On the same structures the error was 0.48 eV (302%) in HSE06-D3(BJ), 0.41 eV (255%) in rev-vdW-DF2, 0.01 eV (6%) in RPBE. An apparent activation energy of sticking is only a rough measure of the saddle's energy from the gas. RPBE has no dispersion term, so can put a state that dispersion binds, as it does a large adsorbed molecule, far too high. The methods' agreement is therefore also counted without it."], "members": [{"member": "at neighbouring atoms of two dimers in one row (bare Ge and bare Ge)", "note": "Its own record lists a doubt.", "r²SCAN+rVV10": -0.57, "HSE06-D3(BJ)": -0.63, "rev-vdW-DF2": -0.48, "RPBE": -0.05}, {"member": "at neighbouring atoms of two dimers in one row (bare Si and bare Si)", "note": "Its own record lists a doubt.", "r²SCAN+rVV10": -0.73, "HSE06-D3(BJ)": -0.74, "rev-vdW-DF2": -0.62, "RPBE": -0.16}], "agreement": {"margin": 0.03, "all methods but RPBE": {"on_each_member's_sign": {"agree": 2, "disagree": 0}, "on_each_pair's_order": {"agree": 1, "disagree": 0}}, "all methods": {"on_each_member's_sign": {"agree": 2, "disagree": 0}, "on_each_pair's_order": {"agree": 1, "disagree": 0}}, "HSE06-D3(BJ) against r²SCAN+rVV10": {"on_each_member's_sign": {"agree": 2, "disagree": 0}, "on_each_pair's_order": {"agree": 1, "disagree": 0}, "mean_difference": -0.035, "mean_absolute_difference_as_percent_of_the_mean_size": 5.4, "mean_absolute_difference_in_changes_between_members_as_percent_of_their_mean_size": 31.3}, "rev-vdW-DF2 against r²SCAN+rVV10": {"on_each_member's_sign": {"agree": 2, "disagree": 0}, "on_each_pair's_order": {"agree": 1, "disagree": 0}, "mean_difference": 0.1, "mean_absolute_difference_as_percent_of_the_mean_size": 15.4, "mean_absolute_difference_in_changes_between_members_as_percent_of_their_mean_size": 12.5}, "RPBE against r²SCAN+rVV10": {"on_each_member's_sign": {"agree": 2, "disagree": 0}, "on_each_pair's_order": {"agree": 1, "disagree": 0}, "mean_difference": 0.545, "mean_absolute_difference_as_percent_of_the_mean_size": 83.8, "mean_absolute_difference_in_changes_between_members_as_percent_of_their_mean_size": 31.3}}}, {"quantity": "the reaction energy, in eV", "methods_and_checks": ["Plane-wave PAW DFT on slabs in the DFT code, with no zero-point terms. A learned potential proposed the structures, r²SCAN+rVV10 converged them, and any other method is a single point on those. This sort of step missed our check against measurements. Against the measured activation energy of acetylene's sticking on Si(001), with zero-point terms added and the lowest of our mechanisms, r²SCAN+rVV10 was 0.50 eV too low (311% of its size). On the same structures the error was 0.48 eV (302%) in HSE06-D3(BJ), 0.41 eV (255%) in rev-vdW-DF2, 0.01 eV (6%) in RPBE. An apparent activation energy of sticking is only a rough measure of the saddle's energy from the gas. RPBE has no dispersion term, so can put a state that dispersion binds, as it does a large adsorbed molecule, far too high. The methods' agreement is therefore also counted without it."], "members": [{"member": "at neighbouring atoms of two dimers in one row (bare Ge and bare Ge)", "note": "Its own record lists a doubt.", "r²SCAN+rVV10": -2.04, "HSE06-D3(BJ)": -2.01, "rev-vdW-DF2": -1.53, "RPBE": -1.09}, {"member": "at neighbouring atoms of two dimers in one row (bare Si and bare Si)", "note": "Its own record lists a doubt.", "r²SCAN+rVV10": -2.97, "HSE06-D3(BJ)": -2.92, "rev-vdW-DF2": -2.52, "RPBE": -2.08}], "agreement": {"margin": 0.03, "all methods but RPBE": {"on_each_member's_sign": {"agree": 2, "disagree": 0}, "on_each_pair's_order": {"agree": 1, "disagree": 0}}, "all methods": {"on_each_member's_sign": {"agree": 2, "disagree": 0}, "on_each_pair's_order": {"agree": 1, "disagree": 0}}, "HSE06-D3(BJ) against r²SCAN+rVV10": {"on_each_member's_sign": {"agree": 2, "disagree": 0}, "on_each_pair's_order": {"agree": 1, "disagree": 0}, "mean_difference": 0.04, "mean_absolute_difference_as_percent_of_the_mean_size": 1.6, "mean_absolute_difference_in_changes_between_members_as_percent_of_their_mean_size": 2.2}, "rev-vdW-DF2 against r²SCAN+rVV10": {"on_each_member's_sign": {"agree": 2, "disagree": 0}, "on_each_pair's_order": {"agree": 1, "disagree": 0}, "mean_difference": 0.48, "mean_absolute_difference_as_percent_of_the_mean_size": 19.2, "mean_absolute_difference_in_changes_between_members_as_percent_of_their_mean_size": 6.5}, "RPBE against r²SCAN+rVV10": {"on_each_member's_sign": {"agree": 2, "disagree": 0}, "on_each_pair's_order": {"agree": 1, "disagree": 0}, "mean_difference": 0.92, "mean_absolute_difference_as_percent_of_the_mean_size": 36.7, "mean_absolute_difference_in_changes_between_members_as_percent_of_their_mean_size": 6.5}}}]}